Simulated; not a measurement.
{"material": "amorphous In₇₉Zn₂₁ oxide", "nominal_atomic_percent": {"In": 32.99, "O": 58.25, "Zn": 8.77}, "how_its_cells_were_made": "The learned potential PET-MAD-S 1.6 cooled 6 melts of about 102 atoms (starting temperature 3200 to 3900 K) at 71 to 85 K/ps, with its pressure corrected to DFT's, to 45% of their starting temperature, and then to 300 K in a few ps. VASP, in r²SCAN+rVV10 without spin, then relaxed each glass's atoms and volume at 0 K. Springs kept the hot anions from pairing. So fast a quench leaves more disorder than a real glass has, and the composition may really crystallise or unmix.", "cell": "Number 3 of 6. One cell's values scatter about the glass's.", "atoms_in_the_cell": {"In": 34, "O": 60, "Zn": 9}, "structure": {"method": "A learned potential's quench, last relaxed in r²SCAN+rVV10 by our DFT code.", "cubic_cell_side_angstrom": 10.981, "positions_angstrom": {"In": [[2.22, 0.73, 1.5], [9.91, 8.85, 3.68], [1.41, 7.85, 6.71], [0.92, 2.36, 6.92], [0.1, 1.8, 9.79], [10.59, 10.15, 0.95], [4.49, 8.49, 5.7], [8.24, 2.01, 0.86], [1.78, 4.14, 1.7], [0.61, 5.42, 8.62], [5.39, 0.54, 10.69], [9.31, 4.66, 2.28], [7.22, 10.6, 3.3], [10.59, 1.64, 3.9], [6.86, 6.8, 3.07], [8.0, 5.48, 10.39], [6.09, 3.3, 8.97], [4.07, 5.81, 4.43], [7.75, 8.63, 0.61], [8.9, 3.25, 7.26], [7.56, 8.8, 6.05], [2.46, 8.71, 10.19], [3.49, 0.35, 8.06], [2.01, 10.28, 4.65], [5.31, 4.23, 1.6], [6.72, 5.92, 7.04], [10.05, 10.68, 6.78], [5.83, 0.82, 6.13], [3.18, 2.59, 4.38], [9.31, 8.07, 8.72], [5.7, 8.77, 9.08], [6.87, 3.42, 4.64], [1.76, 7.54, 2.88], [0.68, 4.72, 4.85]], "O": [[6.12, 4.5, 10.75], [6.29, 8.8, 2.25], [4.77, 3.92, 4.93], [3.98, 2.84, 2.36], [5.68, 10.86, 7.93], [4.9, 6.18, 2.33], [10.9, 9.01, 7.59], [1.58, 1.16, 8.43], [7.77, 4.56, 8.49], [0.61, 0.64, 5.58], [10.34, 3.05, 5.63], [6.8, 10.02, 10.34], [8.3, 9.79, 7.76], [5.87, 7.95, 7.22], [8.32, 6.63, 1.39], [8.31, 7.73, 4.34], [4.3, 7.33, 9.78], [5.83, 6.77, 4.95], [7.37, 7.44, 9.76], [1.79, 7.27, 8.79], [3.24, 6.79, 6.24], [3.95, 10.04, 9.63], [3.35, 4.72, 0.48], [0.2, 5.37, 1.33], [10.14, 5.69, 3.88], [9.69, 8.76, 10.68], [9.83, 0.93, 0.12], [6.04, 9.9, 5.05], [0.05, 8.23, 2.0], [3.17, 0.67, 3.64], [2.51, 4.45, 8.57], [0.58, 0.06, 2.76], [2.92, 9.71, 6.54], [1.21, 3.02, 3.4], [8.0, 4.72, 5.77], [8.48, 7.13, 7.0], [6.29, 1.44, 4.18], [10.79, 3.48, 8.46], [0.25, 6.0, 6.56], [2.21, 5.61, 3.51], [3.88, 1.71, 6.43], [9.51, 1.27, 8.04], [7.07, 4.56, 2.88], [5.08, 4.85, 7.8], [6.62, 0.93, 1.6], [0.78, 8.52, 4.68], [9.03, 2.51, 2.89], [1.63, 2.42, 0.31], [2.17, 3.68, 5.89], [10.02, 6.26, 9.69], [4.14, 10.9, 1.32], [8.94, 3.87, 0.39], [8.8, 9.89, 2.14], [1.43, 10.39, 10.97], [7.12, 1.74, 9.96], [8.96, 10.41, 4.91], [3.39, 8.69, 3.8], [6.93, 2.46, 6.81], [4.37, 2.05, 9.51], [2.93, 8.0, 1.16]], "Zn": [[9.31, 6.22, 5.52], [4.09, 6.51, 0.51], [10.39, 6.97, 0.57], [7.72, 0.31, 8.81], [4.96, 1.17, 2.67], [4.37, 9.06, 2.1], [3.02, 3.34, 10.08], [3.81, 3.69, 6.98], [3.59, 6.17, 8.36]]}}, "density": {"method": "The volume that VASP's r²SCAN+rVV10 gave after the learned potential's quench.", "known_error": "It was 4% from the measured density (root mean square) in 45 oxide glasses and dense films.", "g_per_cm3": 6.84}, "thermal_conductivity": {"method": "Calculated by the harmonic theory of Allen and Feldman, in r²SCAN+rVV10 without spin, by our plane-wave PAW DFT code. That relaxed the cell's atoms again at its volume, to 0.003 eV/Å, and found its force constants by perturbation theory, at 500 eV and Γ. They were interpolated to 4×4×4 wavevectors, with the long-ranged forces of the Born charges. A mode's diffusivity sums its couplings to the others by the heat flux, and we gave that sum's delta function a Gaussian's standard deviation of 0.94 meV, which is four spacings of the lower half of the modes. The modes have Bose–Einstein statistics, and the structure is frozen at every temperature. Anharmonicity, the long free paths of sound waves, any electrons' heat and a film's interfaces are left out.", "known_error": "It usually reads low, and it failed its check on films. For about 55 bulk oxide glasses at room temperature, it gave a median 0.8 of the measured value, and 0.65 to 1.1 for eight in ten. About a quarter of those were measured as diffusivities, which we multiplied by our own heat capacities. For 19 oxide and nitride films the median was 0.8 too, but that range was 0.5 to 1.6, and it predicted the changes between one laboratory's films no better than assuming none. In–Zn and In–Ga–Zn oxides read 0.45 to 0.75, and no oxide of Hf or Zr could be checked. Other temperatures are nearly unchecked, and the cold values can be much lower still, as Si₃N₄'s was at 100 K.", "at_300_k_w_per_m_k": 0.844, "along_x_y_and_z_at_300_k_w_per_m_k": [0.855, 0.835, 0.841], "by_temperature_w_per_m_k": {"100 K": 0.476, "150 K": 0.627, "200 K": 0.729, "250 K": 0.798, "300 K": 0.844, "400 K": 0.899, "500 K": 0.928, "600 K": 0.945}}, "dielectric_response": {"method": "Perturbation theory in r²SCAN+rVV10 by our DFT code, on a shifted 2×2×2 mesh, with the ions' part from the harmonic modes at Γ. One soft mode can dominate that part in a cell.", "known_error": "These weren't themselves checked against measurements. In 356 oxide cells both constants were a median 2% above those of a method in VASP, whose static constant erred by about 25% against measured oxides. That one was 1.6 to 1.8 times too high for five of nine films with much La or Zr, and only 0.4 to 0.6 of the four highest measured constants, those of Nb₂O₅, SrTa₂O₆, LaLuO₃ and a bismuth borate.", "electronic_dielectric_constant": 4.59, "static_dielectric_constant": 15.5, "mean_born_charges_e": {"In": 3.25, "O": -2.17, "Zn": 2.17}}, "run_times": ["r²SCAN+rVV10 relaxation, perturbation theory with a field and Allen–Feldman sums in our DFT code (103 atoms): 687 s on 16 vCPUs (AMD EPYC)."]}